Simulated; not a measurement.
{"formula": "Sr6AsP2N", "space_group": "P2_1/c", "property": "effective masses", "method": {"name": "r²SCAN+rVV10 without spin–orbit coupling or phonons, as the bare bands' conductivity masses, averaged over each edge's carriers at 300 K", "program": "The DFT code and BoltzTraP2 26.3.1", "known_error": "In our tests against HSE06 with spin–orbit coupling, r²SCAN's mean masses were 8% off for the electrons of 12 semiconductors and 13% off for the holes of nine, which were mostly too light."}, "notes": ["A carrier's mass is the harmonic mean over directions.", "The distance to the next band is the least at one k-point, among the states within 0.1 eV of the edge.", "Spin–orbit coupling splits a degenerate valence top, and can make the holes' density-of-states mass lighter.", "Coordinates of k are in the reciprocal axes of the conventional cell.", "The remaining notes are on the crystal's structure and ground state.", "The gap in r²SCAN+rVV10 is typically 20 to 30% too narrow, by our tests."], "values": {"electron_mass_mₑ": 0.25, "electron_masses_by_direction_mₑ": {"at 12° from c": 0.28, "across that direction": 0.23}, "electron_density_of_states_mass_mₑ": 0.23, "effective_density_of_conduction_states_at_300_K_per_cm3": 2.8e+18, "conduction_bottom_at": "Γ", "distance_to_the_next_conduction_band_eV": 0.55, "hole_mass_mₑ": 2.3, "hole_masses_by_direction_mₑ": {"normal to the ab plane": 1.7, "along b": 2.4, "along a": 3.2}, "hole_density_of_states_mass_mₑ": 3.8, "effective_density_of_valence_states_at_300_K_per_cm3": 1.9e+20, "valence_top_at": "zone-boundary point k = (0.5, 0.5, −0.5)", "distance_to_the_next_valence_band_eV": 0.0}, "structure": {"cell": {"a": 7.272, "b": 7.76, "c": 12.716, "beta": 124.73}, "sites": [["Sr", "4e", 0.138, 0.0638, 0.269], ["Sr", "4e", 0.2705, 0.6736, 0.0619], ["Sr", "4e", 0.4021, 0.2073, 0.0714], ["As", "2a", 0, 0, 0], ["P", "4e", 0.2716, 0.0737, 0.7481], ["N", "2d", 0.5, 0, 0.5]], "relaxed_in": "r²SCAN+rVV10", "starting_structure": "a calculated one from the Alexandria database"}, "ground_state": {"method": "r²SCAN+rVV10", "program": "dft", "energy_above_hull_meV_per_atom": 73, "magnetic_order": "none"}, "notes_on_the_results": {"notes": ["Two bands meet at the valence top, to within 5 meV."]}, "run_times": {"this_property": ["r²SCAN+rVV10 single point with band energies, 6 runs (20 atoms, 24 k-points): from 12 s (bands at 33 k-points) to 36 s (bands at 320 k-points) on 16 vCPUs (AMD EPYC), summing to 2.4 min.", "BoltzTraP2, band interpolation and Boltzmann transport (20 atoms, 7 bands, 606 irreducible k-points): 14 s on 4 vCPUs (AMD EPYC).", "Together these used 40 vCPU-minutes."]}}